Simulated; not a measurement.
{"formula": "Tb3CuSnS7", "space_group": "P6_3", "property": "point defect", "of": {"defect": "Sn vacancy"}, "method": {"name": "r²SCAN supercell at one k-point, searched from several starting structures in PBEsol, corrected for its size, and set against HSE06's band edges", "program": "VASP 6.6.1, with our DFT code for the band edges and the permittivity, and pydefect 0.10.1 for the correction"}, "notes": ["Charges from +2 to −4 were calculated, in a supercell of 48 atoms whose images lie 9.8 Å apart. There, at one mean-value k-point, away from Γ, VASP relaxed 44 defect structures with PBEsol, and then, with r²SCAN, the best at each charge that the defect held. A relaxation stops, often at its first step in the second functional, once it is predicted to gain under 4 meV more in the first or 8 meV in the second, and that gain is counted. One that runs out of steps may have up to 50 meV left. The size correction (after Kumagai and Oba) uses a static permittivity of 14.5 to 15.6 by axis.", "At a charge of −2 or above, the vacancy's holes can bond the anions around it in many ways. So further starting structures brought those anions together, or moved one towards the empty site. The most promising new structures, if any, were also relaxed in r²SCAN, and count where it finds them clearly lower. A still lower one isn't ruled out.", "The remaining notes are on the crystal's structure and ground state.", "Tb is calculated as trivalent, with its 4f electrons held in the core, so their moment and levels are left out. Its PAW file is pslibrary's, regenerated with an added f projector that was set by agreement with VASP.", "r²SCAN puts Cu's and Ag's filled d levels too high, so such a compound's gap is typically 0.6 to 1.1 eV too narrow, and can close.", "The ground state's values with spin–orbit coupling are our DFT code's without it, plus the changes that VASP finds in r²SCAN, since our DFT code can't add it with our PAW files that hold 4f electrons in the core."], "caution": "Some of these results are doubtful; see the notes after them.", "structure": {"cell": {"a": 9.756, "c": 6.251}, "sites": [["Tb", "6c", 0.1522, 0.3601, 0], ["Cu", "2a", 0, 0, 0.1122], ["Sn", "2b", "1/3", "2/3", 0.4342], ["S", "2b", "1/3", "2/3", 0.815], ["S", "6c", 0.0829, 0.5615, 0.2555], ["S", "6c", 0.1152, 0.2604, 0.5802]], "relaxed_in": "r²SCAN", "starting_structure": "a calculated one from the Materials Project"}, "values": {"host_band_gap_eV": 2.56, "stable_charges": null, "transition_levels": [{"charges": "+2/+1", "above_valence_band_eV": null, "below_conduction_band_eV": null}, {"charges": "+1/0", "above_valence_band_eV": null, "below_conduction_band_eV": null}, {"charges": "0/-2", "above_valence_band_eV": 1.27, "below_conduction_band_eV": 1.29}, {"charges": "-2/-4", "above_valence_band_eV": 1.75, "below_conduction_band_eV": 0.82}], "formation_energy_with_fermi_level_at_valence_band_top_eV": {"+2": 1.49, "+1": null, "0": 3.0, "-2": 5.54, "-4": 9.04}, "formation_energy_with_fermi_level_in_mid_gap_eV": 2.98, "growth_for_these_energies": {"favours_the_defect": "most", "chemical_potentials_from_elements_at_0_K_eV": {"Sn": -0.48}, "in_equilibrium_with": ["solid SnS₂ from the Materials Project", "solid Sn₂S₃ from the Materials Project"]}}, "ground_state": {"method": "r²SCAN", "program": "our DFT code", "energy_above_hull_meV_per_atom": 1, "magnetic_order_without_4f_moments": "none"}, "notes_on_the_results": {"notes": ["Aligned by the mean electrostatic potential, HSE06's valence-band top lies 0.52 eV below r²SCAN's, and its conduction-band bottom 0.17 eV above r²SCAN's, whose gap is 1.88 eV with the supercell's settings. These values leave out spin–orbit coupling, which hardly changes the ground state's gap. The 4f electrons of Tb are held in the core, so any band edge, level or trapping that they would bring is left out. Unless it is said below, a deep level stays put while those edges move, so its depth changes by that edge's shift.", "The level (+1/0) isn't settled: at a charge of +1, its electron might trap itself in so polar a crystal, and no distortion that would trap it was calculated. Whatever that state's energy, the charges +2 and 0 cross 0.76 eV above the valence-band top and 1.81 eV below the conduction-band bottom. The charge of 0 may not be stable at all, since the state at a charge of +1 may lie lower. The level (0/−2) is where those two charges cross, but the charge −1 may be stable between them, since its hole might trap itself in so polar a crystal, and no distortion that would trap it was calculated. The charge of 0 may not be stable at all, since the state at a charge of −1 may lie lower. The level (−2/−4) takes more than one electron at once (negative U), and there the charge −3 lies 0.38 eV higher with its hole self-trapped (and its self-interaction taken out).", "At a charge of −4, its 4 nearest S (at first 2.40 Å away) move by under 0.05 Å on average. At a charge of −2, its 4 nearest S (at first 2.40 Å away) move by up to 0.2 Å outwards and 0.7 Å inwards, and two S have formed a bond of 2.10 Å. At a charge of 0, one S atom nearby moves 1.9 Å, into the empty site, and then has 2 S at 2.08 Å. At a charge of +2, one S atom nearby moves 2.6 Å, into the empty site, and then has 3 S at 2.08 Å.", "These energies put the crystal 1 meV per atom above its competing phases of other formulas, which is within the functional's error, so it is taken as level with them, which narrows the chemical potentials' range or fixes them.", "The following capture's numbers are only for information, and aren't settled, since one of its two states is never stable. At a charge of −3 the defect can capture an electron from the conduction-band bottom, which frees 1.20 eV. The atoms then move, by 3.9 amu^½ Å in mass-weighted distance, and give 0.51 eV to phonons, so the emission peaks at 0.69 eV. Of that relaxation, 0.25 eV is the correction for the cell's size, mostly for the ions' polarisation beyond it. The motion and its forces are only those within the cell. By the forces that set off that motion, the phonons' mean energy is 19 meV, and so the Huang–Rhys factor is 27. That makes the band 0.23 eV wide at half its height in the cold, and 0.39 eV at 300 K. The two states' parabolas cross 0.23 eV up, which is the classical barrier to capture without light. Any error in HSE06's gap passes into these energies. This capture is at the level (−3/−4), 1.36 eV above the valence-band top and 1.20 eV below the conduction-band bottom. That isn't among the levels above, since the state at a charge of −3 misses being stable by 0.38 eV where it comes nearest. In that state the hole traps itself. 51% of its orbital is on one S, with 9% on one Cu and 13% in all on two more S, up to 4.7 Å away. The first S's 3 bonds to Tb, of 2.66 to 2.86 Å, lengthen by between 0.07 and 0.19 Å.", "These further numbers aren't settled. States at a charge of +1 and −1 aren't counted, since this method can't put a further, loosely held hole on the same footing as the trapped first one. If they are counted, then by r²SCAN's own states, at +2, +1, 0, −1, −2, −3 and −4, without the trapped one, (+2/+1) lies 0.74 eV above the valence-band top, (+1/0) lies 0.78 eV above the valence-band top and the metastable (−1/−2) lies 0.97 eV above the valence-band top.", "There is only a bound on the energy at a charge of +1, so the levels on either side aren't settled.", "These numbers aren't settled, and are only for information. The charges that came out stable are +2, 0, −2 and −4. With the Fermi level at the valence-band top, the formation energy came out at 3.89 eV or less at a charge of +1. A bound isn't a run's energy, but that of the next charge with a weakly bound carrier added. Counted from the valence-band top, the runs put the level (+2/0) at 0.76 eV.", "With the Fermi level at the valence-band top, the formation energy is 7.67 eV at a charge of −3. By these runs that charge is never stable.", "With the Fermi level less than 0.30 eV below the conduction-band bottom its energy is below zero, so it would form until it had pushed the Fermi level back.", "The size correction reaches 3.0 eV, so the energy at a charge of −4 is less sure. At a charge of +2 it has in effect become S on Sn's site beside a vacancy of S. No barrier to that change was calculated, so a plain vacancy may persist, with other levels. Only the nearest neighbours are listed, so longer bonds may be left out. HSE06 often makes so wide a gap too narrow, by a few tenths of an eV or, in the widest, by over 2 eV, so levels may lie further from one edge or both than is given, and one just inside the true gap may be missed. The edges' error also passes into the formation energies of charged states, and of those with a shallow or localised carrier."], "on_the_method": {"known_error": "This sort of defect wasn't checked systematically, but donors' levels deeper than 0.1 eV were 0.4 eV from measured ones on average, and anion vacancies' 0.6 eV; formation energies were 0.5 eV off for Schottky and Frenkel pairs, nearly all in halides, and a like calculation of neutral oxygen vacancies was 0.8 eV off."}}, "run_times": {"this_property": ["Our DFT code, r²SCAN single point (24 atoms, 36 k-points): 23 s on 4 vCPUs (AMD EPYC).", "Our DFT code, HSE06 single point with band energies (24 atoms, 36 k-points, bands at 1 k-point): 4.8 min on 16 vCPUs (AMD EPYC).", "Our DFT code, r²SCAN single point with band energies (24 atoms, 45 k-points, bands at 4 k-points): 35 s on 4 vCPUs (AMD EPYC).", "Our DFT code, r²SCAN DFPT Γ-point phonons, permittivity and Born charges with their ground state (24 atoms, 45 k-points, 288-point k-mesh for the field's response in a reduced basis): 32 min on 16 vCPUs (AMD EPYC).", "pydefect, finite-size charge corrections, 48 runs: 2 to 3 s each on 4 vCPUs, summing to 1.9 min.", "Its runs, timed or not, include those on the perfect crystal, and any on an element, but not those behind its hull of competing phases."]}}